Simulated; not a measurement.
{"formula": "NiAlIrO6", "space_group": "P-31c", "property": "relaxed structure and formation energy", "method": {"name": "r²SCAN+U (U = 2.4 eV on Ni)", "program": "Our DFT code, and our DFT code for spin–orbit coupling, in r²SCAN's locally collinear form", "known_error": "On oxides and halides with a U in our tests, it missed measured formation enthalpies by 0.03 eV per atom and volumes by 1% on average. Its competing phases and elements may have used any of our builds. Put on one zero, their energies agreed within 0.13 meV per atom in nine of ten, but about one magnetic run in fifty ended in another state."}, "notes": ["A learned potential took the relaxation's first steps, and DFT finished it. No distortion of lower symmetry was looked for, except any that an order of spins or orbitals brings, so the crystal may be unstable against one.", "The values with spin–orbit coupling rest on a further run, with no atom moved and the spins started along c. All the others leave it out. In our tests on six compounds, our DFT code and VASP differed by 0.01 eV per atom on average in the coupling's effect on the formation energy.", "The hull is built from a list of measured and predicted phases of these elements, in the same method. Most of those were relaxed by a learned potential and then loosely by DFT, which in a few left the potential's cell as it was.", "The energies of the metals with a U, and of O₂, F₂ and Cl₂, each have a shift that is fitted to measured formation enthalpies.", "The states at the Fermi level are averaged over about 0.1 eV.", "The formation energy is relative to Ni's fitted energy, fcc Al, fcc Ir and O₂'s fitted energy.", "Our list of phases has no other structure of this formula, so none was compared.", "The magnetic orders were compared without spin–orbit coupling, which is strong on Ir, and can change which is lowest.", "r²SCAN+U can choose the wrong magnetic order, or give one to a crystal that really has none."], "caution": "Some of these results are doubtful; see the notes after them.", "structure": {"cell": {"a": 4.904, "c": 8.55}, "sites": [["Ni", "2b", 0, 0, 0], ["Al", "2c", "1/3", "2/3", 0.25], ["Ir", "2d", "2/3", "1/3", 0.25], ["O", "12i", 0.0032, 0.3526, 0.1307]], "relaxed_in": "r²SCAN+U (U = 2.4 eV on Ni)", "before_relaxation": {"source": "a calculated one from the Alexandria database", "space_group": "P-31c", "cell": {"a": 4.975, "c": 8.68}, "sites": [["Ni", "2b", 0, 0, 0], ["Al", "2c", "1/3", "2/3", 0.25], ["Ir", "2d", "2/3", "1/3", 0.25], ["O", "12i", 0.0049, 0.3531, 0.1323]]}}, "values": {"formation_energy_eV_per_atom": -1.499, "energy_above_hull_meV_per_atom": 114, "band_gap_eV": 0.0, "states_at_fermi_level_per_eV_per_atom": 0.31, "unenhanced_sommerfeld_coefficient_mJ_per_K2_per_mol_of_atoms": 0.73, "density_g_per_cm3": 6.97, "volume_Å3_per_atom": 9.89, "magnetic_order": "ferrimagnetic", "kind_of_order_is_decided_in_this_method": true, "net_moment_μB_per_formula_unit": 0.02, "formation_energy_with_spin_orbit_eV_per_atom": -1.51, "band_gap_with_spin_orbit_eV": 0.0, "states_at_fermi_level_with_spin_orbit_per_eV_per_atom": 0.34, "dimensions_of_bonding": 3, "is_polar": false, "nearest_neighbours_Å": {"Al–O": 1.88, "Ir–O": 1.9, "Ni–O": 2.05}, "neighbours": {"Ni": "6 O at 2.05 Å [NiO₆ octahedron, angles 87 to 93°]", "Al": "6 O at 1.88 Å [AlO₆ octahedron, angles 84 to 93°]", "Ir": "6 O at 1.90 Å [IrO₆ octahedron, angles 83 to 94°]", "O": "1 Al at 1.88 Å, 1 Ir at 1.90 Å and 1 Ni at 2.05 Å"}, "shortest_distances_of_other_pairs_Å": {"Al–Ir": 2.83, "Ni–Al": 3.55, "Ni–Ir": 3.55}, "lowest_mixture_of_other_formulas": [{"formula": "NiIr2O6", "space_group": "P4_2/mnm", "share_of_atoms": 0.5, "formation_energy_eV_per_atom": -1.053, "structure_is_by_analogy": true}, {"formula": "NiAl2O4", "space_group": "P4_122", "share_of_atoms": 0.389, "formation_energy_eV_per_atom": -2.794, "structure_is_from": "OQMD"}, {"formula": "O2", "share_of_atoms": 0.111}], "energy_above_that_mixture_meV_per_atom": 114}, "notes_on_the_results": {"notes": ["Through its 6 O, Ni shares corners with 6 Al and 6 Ir. Through its 6 O, Al shares edges with 3 Ir, and corners with 6 Ni. Through its 6 O, Ir shares edges with 3 Al, and corners with 6 Ni.", "Occupations of the d shells' natural orbitals, out of 1 for each spin, with U = 2.4 eV on Ni: Ni, majority 0.99 × 2, 0.98, 0.97 × 2 and minority 0.99 × 3, 0.15 × 2.", "The electrons with a U may settle in several states, and this is the lowest that a search found in this cell.", "The crystal comes out as a metal with its U, which suits insulators: a U favours moments, and an order of charges or orbitals that would open a gap can be missed.", "That build's U acts on slightly different orbitals, and its runs started from the ground state's moments, but not from its filling of the orbitals. Of the runs with and without the coupling, our DFT code warned, as it usually does for a metal with a U, that a state with another order of spins, orbitals or charges may be lower and have a gap.", "With spin–orbit coupling, Ir's spin density can point many ways within each atom, and r²SCAN has no unique form for that. The run with it takes the locally collinear form, which follows the spin's direction at each point. The gap and Ir's spin can depend strongly on that choice, and on the code. The projected form, which is our DFT code's default and takes only the spin along one axis, tends to give narrower gaps, and the multicollinear form wider ones. None is known to be the most accurate. We haven't tested this form's energies or densities of states against another code."]}, "run_times": {"relaxation_and_ground_state": ["The learned potential PET-OMat, first guess at the structure, which DFT may not use (18 atoms): 7 s on 4 vCPUs (Intel Xeon).", "Our DFT code, r²SCAN+U single point, 8 runs (18 atoms): from 10 s (48 k-points, spin-polarised, light settings) to 31 s (192 k-points, spin-polarised, light settings) on 4 vCPUs, summing to 2.5 min.", "Our DFT code, r²SCAN+U single point, 8 runs (spin-polarised): from 9 s (18 atoms, 196 k-points, light settings) to 55 s (36 atoms, 300 k-points) on 16 vCPUs (AMD EPYC), summing to 3.0 min.", "Our DFT code, r²SCAN+U search for the lowest filling of the orbitals, 2 runs (18 atoms, 18 k-points, spin-polarised, light settings): 16 to 25 s each on 4 vCPUs (Intel Xeon).", "Our DFT code, r²SCAN+U relaxation, 3 runs (spin-polarised): from 20 s (18 atoms, 320 k-points, 6 steps) to 53 s (36 atoms, 108 k-points, 7 steps) on 16 vCPUs (AMD EPYC), summing to 96 s.", "Our DFT code, r²SCAN+U single point (18 atoms, 196 k-points, spin-polarised, light settings): 3.3 min on 4 vCPUs (AMD EPYC).", "Our DFT code, r²SCAN+U single point with band energies, 2 runs (18 atoms, 600 k-points, spin-polarised): 17 s (bands at 6 k-points) and 24 s (bands at 151 k-points) on 16 vCPUs (AMD EPYC).", "Our DFT code, r²SCAN+U single point (18 atoms, 144 k-points, with the density of states on a finer mesh, spin-polarised): 72 s on 4 vCPUs (Intel Xeon).", "Our DFT code, r²SCAN+U+SOC single point (18 atoms, 144 k-points, with the density of states on a finer mesh): 14 min on 4 vCPUs (Intel Xeon).", "Together these used 2.9 vCPU-hours."]}}